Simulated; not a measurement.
{"formula": "C4H6O4Zn", "space_group": "P2_1/c", "property": "orbital make-up of the electronic states", "method": {"name": "r²SCAN+rVV10, with Löwdin's projections of the states", "program": "our DFT code", "known_error": "In our tests on 61 crystals, our DFT code and VASP agreed within 0.05 eV on a centre and 1 point on a share nine times in ten, but another choice of orbitals often changes a share by 10 to 60% of itself, and typically moves a centre by 0.1 eV, or by 0.3 for an early metal's d and 0.7 for a metal's p."}, "notes": ["Our DFT code projects the states on free atoms' orbitals, made orthogonal by Löwdin's method, and our own script averages over energy, so counts and shares are approximate.", "A shell's centre is the mean energy of the middle 80% of its filled states, over all its element's atoms, and its marks are the means around their 10% and 90% points. Its count includes its share of the bonds, so a formally empty shell has one too.", "What a shell has below the lowest energy that is counted, as in the 2s bands of N, O and F, is left out, so its count can be short.", "In our tests against measurement (in arXiv:1505.05245 and arXiv:2007.11150), r²SCAN put the d states of Zn and Cd 1.6 to 3.2 eV too high.", "Energies are from the valence-band top, and states are counted down to −12 eV, or −17 for Zn 3d. A shell may have gaps between its marks, so its centre is a mean and needn't be a level. Weight in a distant band can pull a mark far out, and the centre too.", "The shares of the highest filled and the lowest empty state are means over any states that are degenerate with them. Those within 0.3 eV can differ, since a flatter band nearby can outweigh that state.", "The rest of the states lies in shells that aren't named, such as most elements' outer s, or in no orbital, as between the atoms. Most metals' empty p shells aren't projected on, so their neighbours' counts and shares take in part of that weight.", "The remaining notes are on the crystal's structure and ground state.", "The gap in r²SCAN+rVV10 is typically 20 to 30% too narrow, by our tests."], "structure": {"cell": {"a": 14.358, "b": 4.753, "c": 8.945, "beta": 102.69}, "sites": [["Zn", "4e", 0.2499, 0.1752, 0.319], ["H", "4e", 0.0141, 0.6638, 0.8467], ["H", "4e", 0.0608, 0.6618, 0.5207], ["H", "4e", 0.1068, 0.5016, 0.9837], ["H", "4e", 0.3797, 0.8066, 0.6548], ["H", "4e", 0.4271, -0.0541, 0.2943], ["H", "4e", 0.4842, 0.6191, 0.6378], ["C", "4e", 0.0794, 0.7015, 0.9338], ["C", "4e", 0.1501, 0.6509, 0.3606], ["C", "4e", 0.3525, 0.106, 0.0758], ["C", "4e", 0.4164, 0.6034, 0.6727], ["O", "4e", 0.1358, 0.1079, 0.829], ["O", "4e", 0.2218, 0.7232, 0.8317], ["O", "4e", 0.2799, 0.2055, 0.1167], ["O", "4e", 0.3688, 0.1743, 0.9472]], "relaxed_in": "r²SCAN+rVV10", "starting_structure": "a measured one from the Crystallography Open Database"}, "values": {"filled_shells": {"Zn 3d": {"electrons_per_atom": 9.9, "centre_eV": -3.8, "lower_mark_eV": -5.5, "upper_mark_eV": -2.1}, "H 1s": {"electrons_per_atom": 0.6, "centre_eV": -3.98, "lower_mark_eV": -6.7, "upper_mark_eV": -2.5}, "C 2p": {"electrons_per_atom": 2.5, "centre_eV": -4.34, "lower_mark_eV": -6.3, "upper_mark_eV": -2.0}, "O 2p": {"electrons_per_atom": 4.8, "centre_eV": -2.98, "lower_mark_eV": -7.2, "upper_mark_eV": -0.3}}, "shares_within_0.3_eV_of_the_valence_band_top_percent": {"O 2p": 82, "Zn 3d": 11, "C 2p": 3, "H 1s": 2, "the rest": 2}, "shares_within_0.3_eV_of_the_conduction_band_bottom_percent": {"C 2p": 48, "O 2p": 30, "H 1s": 11, "the rest": 11}, "shares_of_the_highest_filled_state_percent": {"O 2p": 81, "Zn 3d": 12, "C 2p": 3, "H 1s": 1, "the rest": 2}, "shares_of_the_lowest_empty_state_percent": {"C 2p": 42, "O 2p": 26, "H 1s": 13, "the rest": 18}}, "ground_state": {"method": "r²SCAN+rVV10", "program": "our DFT code", "energy_above_hull_meV_per_atom": 104, "magnetic_order": "none"}, "notes_on_the_results": {"notes": ["The remaining notes are on the crystal's structure and ground state.", "Its volume ends 10% smaller than in the measured structure from which it began. The calculation leaves out thermal and zero-point expansion."]}, "run_times": {"this_property": ["Our DFT code, r²SCAN+rVV10 single point with density of states (60 atoms, 54 k-points, 336-point k-mesh for the density of states): 96 s on 16 vCPUs (AMD EPYC)."]}}